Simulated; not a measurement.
{"formula": "V6NiGa", "space_group": "Pm-3", "property": "Bader charges", "method": {"name": "r²SCAN, with Bader's analysis of the density", "program": "our DFT code", "known_error": "In our tests on over 100 crystals, our DFT code's and VASP's mean charges of an element differed by 0.01 e in the median, and by about 0.3 e at most, in perchlorates, where our DFT code's match a calculation with all the electrons."}, "notes": ["A Bader charge is not an oxidation state: in a salt it's usually smaller, and in an alloy it also counts how the atoms share the space.", "Our own script averages the atoms' charges, and gives any maximum of the density on a bond between two like atoms of a non-metal or metalloid to those atoms.", "Electrons between the atoms, as in an electride, count as an atom's unless the density has a maximum there."], "caution": "The crystal's structure or ground state is in some doubt; see the notes after the results.", "structure": {"cell": {"a": 4.696}, "sites": [["V", "6f", 0.2428, 0, 0.5], ["Ni", "1a", 0, 0, 0], ["Ga", "1b", 0.5, 0.5, 0.5]], "relaxed_in": "r²SCAN", "starting_structure": "a calculated one from the Open Quantum Materials Database"}, "values": {"mean_charges_e": {"V": 0.44, "Ni": -1.44, "Ga": -1.2}, "mean_basin_volumes_Å3": {"V": 11.8, "Ni": 15.9, "Ga": 16.8}}, "ground_state": {"method": "r²SCAN", "program": "our DFT code", "energy_above_hull_meV_per_atom": 35, "magnetic_order": "ferromagnetic"}, "notes_on_the_results": {"notes": ["The remaining notes are on the crystal's structure and ground state.", "DFT often gives a metal weak moments that the real one lacks, so this one's may not be real."]}, "run_times": {"this_property": ["Our DFT code, r²SCAN single point with Bader charges (8 atoms, 864 k-points, spin-polarised): 44 s on 4 vCPUs (AMD EPYC)."]}}